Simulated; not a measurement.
{"formula": "Fe2O3", "space_group": "Cmcm", "property": "infrared spectrum", "method": {"name": "r²SCAN+U (U = 2.5 eV on Fe), from the harmonic vibrations at Γ and the Born charges, with those charges from Berry phases, and with the electronic permittivity in HSE06", "program": "dft", "known_error": "In our tests of r²SCAN on 200 measured infrared and Raman lines of 41 crystals, half of the frequencies were within 1.6% and nine in ten within 7%, soft ones worst, but no intensity was compared with a measurement; none of those tests was on a magnet."}, "notes": ["In our tests HSE06's electronic permittivity was 5% below the measured one in MnO, and 7 to 25% below PBEsol+U's in four oxides.", "By symmetry, the optical modes are 4Ag + 3B1g + B2g + 4B3g, seen in Raman spectra alone; 5B1u + 5B2u + 3B3u, seen in infrared spectra alone; and 2Au, seen in neither.", "Only a few kinds of bond are examined in naming a mode's motion, so it may also stretch others.", "The lines are at their harmonic, transverse frequencies. Stability away from Γ wasn't calculated. Intensities are areas, averaged over directions and for a mole of the formula as it's written. A relative one has the largest as 100, and is null where symmetry forbids the line. Brackets give the direction of the field that is absorbed. Only the main shares of the kinetic energy are given.", "The remaining notes are on the crystal's structure and ground state.", "In our tests on oxides, the gap in r²SCAN with a U missed measured ones by 0.5 eV on average, and was about as often too wide as too narrow.", "r²SCAN+U can choose the wrong magnetic order, or give one to a crystal that really has none."], "values": {"infrared_active_lines": 13, "strongest_line_cm-1": 279, "its_intensity_km_per_mol": 2351, "total_intensity_km_per_mol": 5783, "highest_polar_longitudinal_frequency_cm-1": 663, "lines": [{"frequency_cm-1": 82, "symmetry": "Au", "relative_intensity": null, "raman_active": false, "kinetic_energy": "Fe 69%, O 31%"}, {"frequency_cm-1": 112, "symmetry": "B1g", "relative_intensity": null, "raman_active": true, "kinetic_energy": "Fe 91%"}, {"frequency_cm-1": 124, "symmetry": "B1u (∥ c)", "relative_intensity": 19, "raman_active": false, "kinetic_energy": "O 50%, Fe 50%"}, {"frequency_cm-1": 136, "symmetry": "B3g", "relative_intensity": null, "raman_active": true, "kinetic_energy": "Fe 59%, O 41%"}, {"frequency_cm-1": 138, "symmetry": "B3u (∥ a)", "relative_intensity": 3, "raman_active": false, "kinetic_energy": "Fe 94%"}, {"frequency_cm-1": 205, "symmetry": "B1u (∥ c)", "relative_intensity": 20, "raman_active": false, "kinetic_energy": "Fe 71%, O 29%"}, {"frequency_cm-1": 218, "symmetry": "Ag", "relative_intensity": null, "raman_active": true, "kinetic_energy": "Fe 83%, O 17%"}, {"frequency_cm-1": 240, "symmetry": "B1u (∥ c)", "relative_intensity": 9, "raman_active": false, "kinetic_energy": "Fe 67%, O 33%"}, {"frequency_cm-1": 269, "symmetry": "Au", "relative_intensity": null, "raman_active": false, "kinetic_energy": "O 69%, Fe 31%", "motion": "stretches Fe–O"}, {"frequency_cm-1": 276, "symmetry": "B2u (∥ b)", "relative_intensity": 3, "raman_active": false, "kinetic_energy": "Fe 93%"}, {"frequency_cm-1": 279, "symmetry": "B3u (∥ a)", "relative_intensity": 100, "raman_active": false, "kinetic_energy": "O 69%, Fe 31%", "motion": "stretches Fe–O"}, {"frequency_cm-1": 305, "symmetry": "B3g", "relative_intensity": null, "raman_active": true, "kinetic_energy": "O 66%, Fe 34%"}, {"frequency_cm-1": 311, "symmetry": "B2u (∥ b)", "relative_intensity": 39, "raman_active": false, "kinetic_energy": "O 67%, Fe 33%"}, {"frequency_cm-1": 331, "symmetry": "B2g", "relative_intensity": null, "raman_active": true, "kinetic_energy": "O 100%", "motion": "stretches Fe–O"}, {"frequency_cm-1": 345, "symmetry": "B1g", "relative_intensity": null, "raman_active": true, "kinetic_energy": "O 97%", "motion": "stretches Fe–O"}, {"frequency_cm-1": 383, "symmetry": "B3u (∥ a)", "relative_intensity": 0, "raman_active": false, "kinetic_energy": "O 95%"}, {"frequency_cm-1": 385, "symmetry": "B1g", "relative_intensity": null, "raman_active": true, "kinetic_energy": "O 94%", "motion": "stretches Fe–O"}, {"frequency_cm-1": 385, "symmetry": "B2u (∥ b)", "relative_intensity": 12, "raman_active": false, "kinetic_energy": "Fe 86%"}, {"frequency_cm-1": 401, "symmetry": "B1u (∥ c)", "relative_intensity": 19, "raman_active": false, "kinetic_energy": "O 60%, Fe 40%", "motion": "stretches Fe–O"}, {"frequency_cm-1": 414, "symmetry": "Ag", "relative_intensity": null, "raman_active": true, "kinetic_energy": "O 85%"}, {"frequency_cm-1": 492, "symmetry": "B3g", "relative_intensity": null, "raman_active": true, "kinetic_energy": "O 96%"}, {"frequency_cm-1": 494, "symmetry": "Ag", "relative_intensity": null, "raman_active": true, "kinetic_energy": "O 98%"}, {"frequency_cm-1": 496, "symmetry": "B2u (∥ b)", "relative_intensity": 19, "raman_active": false, "kinetic_energy": "O 89%"}, {"frequency_cm-1": 515, "symmetry": "B1u (∥ c)", "relative_intensity": 0, "raman_active": false, "kinetic_energy": "O 98%", "motion": "stretches Fe–O"}, {"frequency_cm-1": 590, "symmetry": "B3g", "relative_intensity": null, "raman_active": true, "kinetic_energy": "O 97%", "motion": "stretches Fe–O"}, {"frequency_cm-1": 607, "symmetry": "B2u (∥ b)", "relative_intensity": 2, "raman_active": false, "kinetic_energy": "O 92%", "motion": "stretches Fe–O"}, {"frequency_cm-1": 625, "symmetry": "Ag", "relative_intensity": null, "raman_active": true, "kinetic_energy": "O 99%", "motion": "stretches Fe–O"}]}, "structure": {"cell": {"a": 2.816, "b": 9.438, "c": 7.19}, "sites": [["Fe", "4a", 0, 0, 0], ["Fe", "4c", 0, 0.2461, 0.25], ["O", "4c", 0, 0.8963, 0.25], ["O", "8f", 0, 0.3616, 0.5761]], "relaxed_in": "r²SCAN+U (U = 2.5 eV on Fe)", "starting_structure": "a calculated one from the Materials Project"}, "ground_state": {"method": "r²SCAN+U", "program": "dft", "energy_above_hull_meV_per_atom": 176, "magnetic_order": "ferrimagnetic"}, "notes_on_the_results": {"notes": ["The Born charges, as means over directions and each element's atoms, are 4.01 for Fe and −2.67 for O. A line's dipole needn't follow from the mean Born charges, since their principal values run from −3.30 to −1.83 for O.", "The remaining notes are on the crystal's structure and ground state.", "The crystal lies 176 meV per atom above another structure of this formula, a measured one (COD 2101167) in space group R-3c.", "Its opposed Fe moments are equal, as in an antiferromagnet, and it counts as ferrimagnetic only because no symmetry relates their sites."]}, "run_times": {"this_property": ["r²SCAN+U finite-difference Γ-point phonons with their ground state (10 atoms, 160 k-points, spin-polarised): 2.5 min on 16 vCPUs (AMD EPYC).", "r²SCAN+U single point with Berry-phase polarisation, 5 runs (10 atoms, 400 k-points, spin-polarised): 81 s to 2.0 min each on 4 vCPUs (AMD EPYC), summing to 9.1 min.", "r²SCAN+U single point with Berry-phase polarisation, 8 runs (10 atoms, 400 k-points, spin-polarised): 50 to 83 s each on 16 vCPUs (AMD EPYC), summing to 8.5 min.", "HSE06 single point (10 atoms, 81 k-points, spin-polarised): 16 s on 16 vCPUs (AMD EPYC).", "HSE06 DFPT permittivity and Born charges with their ground state (10 atoms, 81 k-points, spin-polarised): 15 min on 16 vCPUs (AMD EPYC).", "Together these used 7.7 vCPU-hours."]}}